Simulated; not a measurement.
{"formula": "In2Sb2O5Cl2", "space_group": "P-1", "property": "one free layer's structure and bands, and the energy to peel it off the crystal", "method": {"name": "r²SCAN+rVV10, with HSE06 for the gap that is marked so", "program": "dft", "known_error": "In our tests its exfoliation energies lay within the wide scatter of measurements for three crystals and 35% under the one measurement for a fourth, the gaps of 11 monolayers were on average a fifth narrower than tunnelling spectra give on a substrate (which itself narrows them), and the ionisation energies of three dichalcogenides were within 0.15 eV of the usual values on a substrate, so that with the narrow gaps their affinities came out 0.4 to 0.6 eV too large, while wide-gap BN's ionisation energy was 1.5 eV too small. Those tests were all without HSE06."}, "notes": ["The layer's other figures leave out spin–orbit coupling.", "The layer was relaxed with about 14 Å of vacuum between its images, keeping its symmetry, and wasn't tested for distortions or unstable vibrations. Its cell is converged to about 0.3% by its stress, with any steps made between relaxations in fixed cells.", "The space group and the ground state are the bulk crystal's, as are the sizes of the errors in the later notes, though their warnings about the method hold for the layer too.", "The remaining notes are on the crystal's structure and ground state.", "The gap in r²SCAN+rVV10 is typically 20 to 30% too narrow, by our tests."], "caution": "Some of these results are doubtful; see the notes after them.", "structure": {"free_layer": {"layer_group_in_its_standard_setting": "p-1", "cell": {"a": 6.754, "b": 7.546, "gamma": 102.12}, "columns": ["element", "x", "y", "height_Å"], "atoms": [["In", 0.9356, 0.3446, -1.19], ["In", 0.5946, 0.8128, -0.25], ["In", 0.4054, 0.1872, 0.25], ["In", 0.0644, 0.6554, 1.19], ["Sb", 0.4399, 0.3964, -2.543], ["Sb", 0.2096, 0.7843, -2.284], ["Sb", 0.7903, 0.2157, 2.284], ["Sb", 0.5601, 0.6036, 2.543], ["O", 0.4469, 0.652, -1.992], ["O", 0.2355, 0.2982, -1.179], ["O", 0.6261, 0.3509, -1.139], ["O", 0.3644, 0.9461, -0.964], ["O", 0.0412, 0.6376, -0.935], ["O", 0.9588, 0.3624, 0.935], ["O", 0.6356, 0.0539, 0.964], ["O", 0.3739, 0.6491, 1.139], ["O", 0.7645, 0.7018, 1.179], ["O", 0.5531, 0.348, 1.992], ["Cl", 0.9877, 0.4154, -3.634], ["Cl", 0.8549, 0.9903, -1.822], ["Cl", 0.1451, 0.0097, 1.822], ["Cl", 0.0123, 0.5846, 3.634]], "relaxed_in": "r²SCAN+rVV10"}, "bulk_crystal": {"cell": {"a": 6.745, "b": 7.612, "c": 9.24, "alpha": 107.2, "beta": 106.9, "gamma": 101.85}, "sites": [["In", "2i", 0.0827, 0.3017, 0.4738], ["In", "2i", 0.365, 0.7792, 0.3544], ["Sb", "2i", 0.2111, 0.2386, 0.8139], ["Sb", "2i", 0.4273, 0.8403, 0.7758], ["O", "2i", 0.056, 0.7834, 0.3572], ["O", "2i", 0.1691, 0.953, 0.7379], ["O", "2i", 0.1941, 0.6074, 0.6158], ["O", "2i", 0.3376, 0.2681, 0.6507], ["O", "2i", 0.4842, 0.0837, 0.3865], ["Cl", "2i", 0.2574, 0.3942, 0.2871], ["Cl", "2i", 0.2456, 0.7117, 0.0518]], "relaxed_in": "r²SCAN+rVV10", "starting_structure": "a guess, made by putting other elements into another crystal's structure, and relaxing or resizing it with learned potentials"}}, "values": {"exfoliation_energy_meV_per_Å2": 17.1, "exfoliation_energy_meV_per_atom": 39, "layer_band_gap_eV": 4.05, "layer_gap_is_direct": true, "layer_valence_top_at": "Γ", "layer_conduction_bottom_at": "Γ", "layer_band_gap_hse06_eV": 4.82, "layer_band_gap_with_spin_orbit_eV": 4.04, "layer_ionisation_energy_eV": 6.99, "layer_electron_affinity_eV": 2.94, "layer_magnetic_order": "none", "layer_thickness_between_outermost_nuclei_Å": 7.27, "layer_strain_when_freed_percent": {"least": -1.0, "greatest": 0.1}, "layer_spacing_in_the_crystal_Å": 8.18, "shortest_contact_between_layers_Å": 3.43}, "ground_state": {"method": "r²SCAN+rVV10", "program": "dft", "energy_above_hull_meV_per_atom": 1, "magnetic_order": "none"}, "notes_on_the_results": {"notes": ["Where the edges lie is less sure than the gap, since other valleys may come close.", "In HSE06, by the DFT code, at the same positions and without spin–orbit coupling, the layer's gap is 4.82 eV, direct or nearly so. The crystal's gap in HSE06 is 4.27 eV.", "In the DFT code's r²SCAN+rVV10, the layer's gap is 4.04 eV with spin–orbit coupling and 4.05 eV without.", "The shortest contact between the crystal's layers is Sb–Cl, which may be partly a chemical bond, unlike those in the van der Waals crystals of our tests."]}, "run_times": {"this_property": ["r²SCAN+rVV10 single point, 14 runs (22 atoms): from 10 s to 21 s (both of those: 48 k-points) on 16 vCPUs (Intel Xeon), summing to 3.2 min.", "r²SCAN+rVV10 relaxation in a fixed cell, 5 runs (22 atoms, 12 k-points, cell with vacuum): from 15 s to 28 s (both of those: 5 steps) on 16 vCPUs (Intel Xeon), summing to 1.8 min.", "r²SCAN+rVV10 single point with band energies, 4 runs (22 atoms, 12 k-points, cell with vacuum): from 20 s (bands at 14 k-points) to 57 s (bands at 67 k-points) on 16 vCPUs (Intel Xeon), summing to 2.5 min.", "HSE06 single point with band energies (22 atoms, 9 k-points, bands at 3 k-points, cell with vacuum): 47 s on 32 vCPUs (Intel Xeon).", "HSE06 single point (22 atoms, 12 k-points): 21 s on 16 vCPUs (Intel Xeon).", "r²SCAN+rVV10+SOC single point with band energies (22 atoms, 9 k-points, bands at 12 k-points, cell with vacuum): 56 s on 16 vCPUs (Intel Xeon).", "Together these used 2.7 vCPU-hours."]}}